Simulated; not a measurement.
{"formula": "MnC2O4·2H2O", "space_group": "C2/c", "property": "band gap", "method": {"name": "HSE06, without phonons or spin–orbit coupling", "program": "dft", "known_error": "In our tests on eight chalcogenides of divalent manganese, HSE06 missed the measured gap by 0.3 eV on average, and was about 1 eV too narrow in the one oxide."}, "notes": ["Whether the gap is direct is judged in the zone of the magnetic cell, which is twice as large as the crystal's primitive cell and folds its bands.", "Excitations within a partly filled d shell can absorb light far below this gap.", "The remaining notes are on the crystal's structure and ground state.", "r²SCAN+U+rVV10 can choose the wrong magnetic order, or give one to a crystal that really has none."], "structure": {"cell": {"a": 11.062, "b": 5.664, "c": 9.366, "beta": 124.23}, "sites": [["Mn", "4e", 0, 0.0549, 0.25], ["H", "8f", 0.1774, 0.1636, 0.1474], ["H", "8f", 0.2236, 0.3822, 0.6508], ["C", "8f", 0.0513, 0.444, 0.8503], ["O", "8f", 0.0884, 0.3589, 0.4245], ["O", "8f", 0.0892, 0.2464, 0.9229], ["O", "8f", 0.1929, 0.0577, 0.2388]], "relaxed_in": "r²SCAN+U+rVV10 (U = 1.7 eV on Mn)", "starting_structure": "a measured one from the Crystallography Open Database"}, "values": {"band_gap_eV": 3.81, "gap_type": "indirect, but nearly direct", "least_direct_gap_eV": 3.82, "sizes_of_the_largest_moments_within_atomic_spheres_μB": {"Mn": 4.29}}, "ground_state": {"method": "r²SCAN+U+rVV10", "program": "dft", "energy_above_hull_meV_per_atom": 49, "band_gap_eV": 2.56, "magnetic_order": "antiferromagnetic"}, "notes_on_the_results": {"notes": ["The remaining notes are on the crystal's structure and ground state.", "Its volume ends 7% smaller than in the measured structure from which it began. The calculation leaves out thermal and zero-point expansion."]}, "run_times": {"this_property": ["HSE06 single point with band energies (52 atoms, 18 k-points, bands at 7 k-points, spin-polarised): 97 s on 16 vCPUs (AMD EPYC)."]}}